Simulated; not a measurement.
{"formula": "SrPtGa2Ge", "space_group": "Imm2", "property": "orbital make-up of the electronic states", "method": {"name": "r²SCAN, with Löwdin's projections of the states", "program": "our DFT code", "known_error": "In our tests on 61 crystals, our DFT code and VASP agreed within 0.05 eV on a centre and 1 point on a share nine times in ten, but another choice of orbitals often changes a share by 10 to 60% of itself, and typically moves a centre by 0.1 eV, or by 0.3 for an early metal's d and 0.7 for a metal's p."}, "notes": ["Our DFT code projects the states on free atoms' orbitals, made orthogonal by Löwdin's method, and our own script averages over energy, so counts and shares are approximate.", "A shell's centre is the mean energy of the middle 80% of its filled states, over all its element's atoms, and its marks are the means around their 10% and 90% points. Its count includes its share of the bonds, so a formally empty shell has one too.", "Energies are from the Fermi level, and states are counted down to −12 eV, or −17 for Ga 4s, Ga 4p, Ge 4s and Ge 4p. A shell may have gaps between its marks, so its centre is a mean and needn't be a level. Weight in a distant band can pull a mark far out, and the centre too.", "Densities of states are of both spins, and are converged to about 5%, except beside narrow peaks and in dips. Those at the Fermi level are averaged over about 0.1 eV, so beside a steep edge they take in its tail.", "The rest of the states lies in shells that aren't named, such as most elements' outer s, or in no orbital, as between the atoms. Most metals' empty p shells aren't projected on, so their neighbours' counts and shares take in part of that weight.", "The empty d shell of Sr is projected on for the shares, and not for the counts.", "The d shell of Sr is wide enough to take in part of the neighbours' states, so its weight at the Fermi level can be too high.", "These states are calculated without spin–orbit coupling, which would split Pt 5d."], "values": {"filled_shells": {"Pt 5d": {"electrons_per_atom": 9.1, "centre_eV": -3.27, "lower_mark_eV": -4.9, "upper_mark_eV": -1.4}, "Ga 4s": {"electrons_per_atom": 1.1, "centre_eV": -6.92, "lower_mark_eV": -10.3, "upper_mark_eV": -1.8}, "Ga 4p": {"electrons_per_atom": 2.3, "centre_eV": -3.6, "lower_mark_eV": -8.6, "upper_mark_eV": -0.7}, "Ge 4s": {"electrons_per_atom": 1.4, "centre_eV": -8.99, "lower_mark_eV": -10.8, "upper_mark_eV": -3.1}, "Ge 4p": {"electrons_per_atom": 3.1, "centre_eV": -3.32, "lower_mark_eV": -6.8, "upper_mark_eV": -0.6}}, "states_at_the_fermi_level_per_eV_per_atom": 0.33, "mean_states_per_eV_per_atom_in_ranges_from_the_fermi_level": {"−1.5 to 0 eV": 0.46, "−0.3 to 0 eV": 0.39, "0 to 0.3 eV": 0.3, "0 to 1.5 eV": 0.25}, "shares_at_the_fermi_level_percent": {"Ga 4p": 27, "Sr 4d": 20, "Ge 4p": 19, "Pt 5d": 19, "Ga 4s": 6, "Ge 4s": 2, "the rest": 8}, "states_at_the_fermi_level_per_eV_per_atom_of_its_element": {"Sr 4d": 0.33, "Pt 5d": 0.31, "Ga 4s": 0.049, "Ga 4p": 0.23, "Ge 4s": 0.034, "Ge 4p": 0.32}}, "structure": {"cell": {"a": 4.242, "b": 4.345, "c": 10.839}, "sites": [["Sr", "2a", 0, 0, 0], ["Pt", "2b", 0, 0.5, 0.2531], ["Ga", "2a", 0, 0, 0.6212], ["Ga", "2b", 0, 0.5, 0.7477], ["Ge", "2a", 0, 0, 0.3816]], "relaxed_in": "r²SCAN", "starting_structure": "a calculated one from the Alexandria database"}, "ground_state": {"method": "r²SCAN", "program": "our DFT code", "energy_above_hull_meV_per_atom": 81, "magnetic_order": "none"}, "notes_on_the_results": {"notes": ["Within 1.5 eV of the Fermi level the density of states, per eV and atom and averaged over about 0.1 eV, is highest (0.56) at −0.95 eV. Within 1.5 eV of the Fermi level it is lowest (0.21) at +0.85 eV."]}, "run_times": {"this_property": ["Our DFT code, r²SCAN single point with density of states, 2 runs (5 atoms, 9×9×9 k-mesh, 17×17×17 k-mesh for the density of states): 26 to 27 s each on 16 vCPUs (AMD EPYC).", "Of these, the runs added for the analysis of the shells (methods run: r²SCAN) used 7.2 vCPU-minutes.", "Of these, the runs added for the analysis of the Fermi level (methods run: r²SCAN) used 6.9 vCPU-minutes.", "A calculation may also rest on runs that weren't added for it."]}}